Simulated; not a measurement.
{"formula": "ScRuRhIn", "space_group": "Pmmm", "property": "phonon-limited electrical resistivity", "method": {"name": "Harmonic phonons and their coupling to the electrons by linear response in r²SCAN, without spin–orbit coupling, and then the Boltzmann equation, whose result our own script scales to the converged plasma energy", "program": "dft", "known_error": "In our tests it gave 0.35 to 1.6 times the measured resistivities of 37 compounds, and typically 0.85 times."}, "notes": ["The mesh of phonons stands for a supercell 11 Å wide. The electrons' smearing of 0.4 eV, with which the phonons were calculated, can hide a weak charge-density wave. For the sums over the Fermi surface, the phonons and their coupling were interpolated onto a much denser mesh.", "The resistivity that is given without an axis is the inverse of the conductivity's mean over directions, the mean free path is a mean too, and the plasma energy a root mean square.", "The mean free path isn't scaled to the converged plasma energy, and its convergence with the mesh for the Fermi surface wasn't checked. With an eighth of the points on the mesh for the Fermi surface, the resistivity comes out within 1%, and the wire's differs by under 1%. The full mesh's density of states is within 3% of the converged one. The phonons' own mesh wasn't refined.", "In our tests on 20 superconductors, λ in r²SCAN was typically 1.5 times the value inferred from experiment."], "values": {"resistivity_300K_microohm_cm": 8.6, "resistivity_by_axis_300K_microohm_cm": {"a": 9.2, "b": 8.5, "c": 8.0}, "resistivity_rise_300K_percent_per_K": 0.36, "resistivity_77K_microohm_cm": 1.4, "resistivity_of_8nm_wire_along_best_of_three_axes_300K_microohm_cm": 18, "current_weighted_mean_free_path_300K_nm": 17, "drude_lifetime_300K_fs": 26, "electronic_thermal_conductivity_by_wiedemann_franz_300K_W_per_m_K": 86, "plasma_energy_eV": 4.7, "plasma_energy_by_axis_eV": {"a": 4.6, "b": 4.6, "c": 4.8}, "root_mean_square_fermi_speed_1e6_m_per_s": 0.55, "states_of_both_spins_at_fermi_level_per_eV_per_atom": 0.44, "electron_phonon_coupling_lambda": 0.16, "transport_electron_phonon_coupling": 0.17, "phonon_energy_below_which_half_of_the_transport_coupling_lies_meV": 16, "phonon_energy_below_which_half_of_the_resistivity_at_77K_lies_meV": 14}, "structure": {"cell": {"a": 3.282, "b": 4.444, "c": 4.467}, "sites": [["Sc", "1a", 0, 0, 0], ["Ru", "1f", 0.5, 0.5, 0], ["Rh", "1d", 0.5, 0, 0.5], ["In", "1g", 0, 0.5, 0.5]], "relaxed_in": "r²SCAN", "starting_structure": "a calculated one from the Alexandria database"}, "ground_state": {"method": "r²SCAN", "program": "dft", "energy_above_hull_meV_per_atom": 1, "magnetic_order": "none"}, "notes_on_the_results": {"notes": ["In μΩ cm, the resistivity is 1207 times the transport coupling, λ_tr, over the square of the plasma energy in eV, times 0.96 for how fully 300 K excites the phonons, and times 0.96 for the rest: the current favours the states that scatter least, and the bands change within kT of the Fermi level. The rise with temperature and the value at 77 K are by Ziman's formula, which at 77 K lay 10 to 80% above the full Boltzmann equation in our tests.", "The wire is a square one along a, the best of three directions at right angles, whose walls scatter every electron diffusely. Wires in other directions may differ: in our two tests on cubic metals, they gave up to 7% more in NiAl, and about twice as much in ReO₃."]}, "run_times": {"this_property": ["r²SCAN single point (4 atoms, 128 k-points): 4 s on 4 vCPUs (Intel Xeon).", "r²SCAN relaxation (4 atoms, 588 k-points, 4 steps): 16 s on 4 vCPUs (Intel Xeon).", "r²SCAN relaxation (4 atoms, 3,146 k-points, 4 steps): 15 s on 16 vCPUs (Intel Xeon).", "r²SCAN DFPT electron–phonon coupling with its ground state, Boltzmann resistivity and Eliashberg equations (4 atoms, 432 k-points, 16-point q-mesh, 8,192-point fine k- and q-mesh): 20 min on 16 vCPUs (Intel Xeon).", "Together these used 5.3 vCPU-hours."]}}